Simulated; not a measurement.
{"formula": "CoP3", "space_group": "Im-3", "property": "the elastic constants, and the bulk, shear and Young's moduli", "method": {"name": "small strains, starting from the crystal as relaxed in rVV10", "program": "VASP 6.6.1", "run_in": "rVV10", "as_run": ["VASP strained the relaxed crystal, in rVV10."], "in_general": "The cell is strained slightly along each independent direction, its atoms are relaxed, and the elastic constants are read from the stresses, in the ground state's own method and magnetic order. The moduli are Hill's means for a dense polycrystal at 0 K. They say how a perfect crystal gives at first, and nothing of when it yields or breaks. Our DFT code, VASP or ABINIT gives the forces and stresses, and our own scripts fit the constants to them. Outside our DFT code they also relax the atoms, and they correct VASP's stress for its cutoff."}, "notes": ["VASP strained the relaxed crystal, in rVV10."], "values": {"bulk_modulus_in_GPa": 136, "shear_modulus_in_GPa": 112, "Young's_modulus_in_GPa": 264}, "structure": {"cell": {"a": 7.806}, "sites": [["Co", "8c", 0.25, 0.25, 0.25], ["P", "24g", 0, 0.1449, 0.348]], "relaxed_in": "rVV10", "starting_structure": "a measured one from the Crystallography Open Database"}, "notes_on_the_results": {"notes": ["Elastic constants in GPa (atoms relaxed under strains of about 2%): C₁₁ = 295, C₁₂ = 56.9, C₄₄ = 108.", "A polycrystal, by Hill's mean: bulk modulus 136 GPa, shear modulus 112 GPa, Young's modulus 264 GPa, Poisson's ratio 0.18."]}, "run_times": {"this_calculation": ["The learned potential PET-OMat, finite-difference Hessian to precondition DFT's relaxation, 2 runs (16 atoms): 10 s each on 4 vCPUs (Intel Xeon).", "VASP, rVV10 relaxation in a fixed cell for the elastic constants, 2 runs (16 atoms, 9×9×9 k-mesh, 3 steps): 14 min each on 32 vCPUs.", "Together these used 15 vCPU-hours."]}}